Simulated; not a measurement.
{"formula": "Na2AgTiF8", "space_group": "Cmmm", "property": "Bader charges", "method": {"name": "r²SCAN, with Bader's analysis of the density", "program": "our DFT code", "known_error": "In our tests on over 100 crystals, our DFT code's and VASP's mean charges of an element differed by 0.01 e in the median, and by about 0.3 e at most, in perchlorates, where our DFT code's match a calculation with all the electrons."}, "notes": ["A Bader charge is not an oxidation state: in a salt it's usually smaller, and in an alloy it also counts how the atoms share the space.", "Our own script averages the atoms' charges, and gives any maximum of the density on a bond between two like atoms of a non-metal or metalloid to those atoms.", "The remaining notes are on the crystal's structure and ground state.", "r²SCAN can choose the wrong magnetic order, or give one to a crystal that really has none."], "caution": "The crystal's structure or ground state is in some doubt; see the notes after the results.", "values": {"mean_charges_e": {"Na": 0.91, "Ag": 1.29, "Ti": 2.55, "F": -0.71}, "mean_basin_volumes_Å3": {"Na": 8.1, "Ag": 17.0, "Ti": 6.5, "F": 15.9}}, "structure": {"cell": {"a": 6.825, "b": 7.115, "c": 6.854}, "sites": [["Na", "4k", 0, 0, 0.2531], ["Ag", "2b", 0.5, 0, 0], ["Ti", "2c", 0.5, 0, 0.5], ["F", "4g", 0.2072, 0, 0], ["F", "4h", 0.2273, 0, 0.5], ["F", "8n", 0, 0.319, 0.2994]], "relaxed_in": "r²SCAN", "starting_structure": "a calculated one from the Alexandria database"}, "ground_state": {"method": "r²SCAN", "program": "our DFT code", "energy_above_hull_meV_per_atom": 37, "magnetic_order": "antiferromagnetic"}, "notes_on_the_results": {"notes": ["The remaining notes are on the crystal's structure and ground state.", "Without a U, the gap in r²SCAN of a compound with moments on an open d shell can be several times too narrow."]}, "run_times": {"this_property": ["Our DFT code, r²SCAN single point with Bader charges (24 atoms, 128 k-points, spin-polarised): 39 s on 16 vCPUs (Intel Xeon)."]}}